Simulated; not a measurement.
{"formula": "Sr2Cu3Sn5", "space_group": "Ibam", "property": "relaxed structure and formation energy", "method": {"name": "r²SCAN", "program": "dft", "known_error": "On alloys and other crystals with few anions or none in our tests, it missed measured formation enthalpies by 0.05 eV per atom and volumes by 1.5% on average. Its competing phases and elements may have used any of our builds. Put on one zero, their energies agreed within 0.13 meV per atom in nine of ten, but about one magnetic run in fifty ended in another state."}, "notes": ["A learned potential took the relaxation's first steps, and DFT finished it. No distortion of lower symmetry was looked for, except any that an order of spins or orbitals brings, so the crystal may be unstable against one.", "The values with spin–orbit coupling rest on a further run, with no atom moved. All the others leave it out.", "The hull is built from a list of measured and predicted phases of these elements, in the same method. Most of those were relaxed by a learned potential and then loosely by DFT, which in a few left the potential's cell as it was.", "In our tests the cohesive energies of 22 transition metals missed by 0.4 eV per atom on average, and a compound carries its elements' errors in proportion.", "The states at the Fermi level are averaged over about 0.1 eV.", "A label such as Cu1 counts that element's sites, in the structure's order.", "The formation energy is relative to fcc Sr (ferromagnetic in r²SCAN, unlike the real metal; the moments lower that metal by about 8 meV per Sr atom), fcc Cu and grey Sn.", "Our list of phases has no other structure of this formula, so none was compared.", "r²SCAN puts grey tin, the reference for Sn, about 0.1 eV per atom too far below white tin, the metal (against the real difference in Mehl et al., arXiv:2010.07168). So a metal's formation energy can be about 0.1 eV too high for each Sn atom, as our fit to measured intermetallics also finds, with a wide scatter. That changes its energy above the hull only where elemental Sn is a competing phase."], "structure": {"cell": {"a": 11.2, "b": 12.987, "c": 6.521}, "sites": [["Sr", "8j", 0.2477, 0.3686, 0], ["Cu", "4a", 0, 0, 0.25], ["Cu", "8j", 0.1267, 0.6272, 0], ["Sn", "4b", 0.5, 0, 0.25], ["Sn", "8g", 0, 0.2505, 0.25], ["Sn", "8j", 0.1449, 0.1058, 0]], "relaxed_in": "r²SCAN", "before_relaxation": {"source": "a calculated one from the Alexandria database", "space_group": "Ibam", "cell": {"a": 11.313, "b": 13.131, "c": 6.572}, "sites": [["Sr", "8j", 0.2482, 0.3676, 0], ["Cu", "4a", 0, 0, 0.25], ["Cu", "8j", 0.1273, 0.6269, 0], ["Sn", "4b", 0.5, 0, 0.25], ["Sn", "8g", 0, 0.2509, 0.25], ["Sn", "8j", 0.145, 0.1041, 0]]}}, "values": {"formation_energy_eV_per_atom": -0.346, "energy_above_hull_meV_per_atom": 29, "cohesive_energy_eV_per_atom": 3.5, "band_gap_eV": 0.0, "states_at_fermi_level_per_eV_per_atom": 0.36, "unenhanced_sommerfeld_coefficient_mJ_per_K2_per_mol_of_atoms": 0.85, "density_g_per_cm3": 6.72, "volume_Å3_per_atom": 23.71, "magnetic_order": "none", "formation_energy_with_spin_orbit_eV_per_atom": -0.346, "band_gap_with_spin_orbit_eV": 0.0, "states_at_fermi_level_with_spin_orbit_per_eV_per_atom": 0.35, "dimensions_of_bonding": 3, "is_polar": false, "nearest_neighbours_Å": {"Cu–Sn": 2.57, "Sr–Sn": 3.31}, "neighbours": {"Sr": "10 Sn at 3.31 to 3.64 Å and 6 Cu at 3.43 to 3.68 Å", "Cu1": "6 Sn (4 at 2.68 and 2 at 3.25 Å), 2 Cu at 3.26 Å and 4 Sr at 3.68 Å", "Cu2": "5 Sn (1 at 2.57, 2 at 2.68 and 2 at 2.72 Å) and 4 Sr (1 at 3.43, 2 at 3.53 and 1 at 3.62 Å)", "Sn1": "4 Cu at 2.72 Å, 4 Sn (2 at 3.24 and 2 at 3.26 Å) and 4 Sr at 3.64 Å [distorted cuboctahedron]", "Sn2": "3 Cu (2 at 2.68 and 1 at 3.25 Å), 5 Sn (2 at 2.97, 1 at 3.24 and 2 at 3.26 Å) and 4 Sr (2 at 3.56 and 2 at 3.61 Å) [distorted cuboctahedron]", "Sn3": "3 Cu (1 at 2.57 and 2 at 2.68 Å), 2 Sn at 2.97 Å and 4 Sr (1 at 3.31, 2 at 3.49 and 1 at 3.60 Å)"}, "lowest_mixture_of_other_formulas": [{"formula": "SrCuSn2", "space_group": "Cmcm", "share_of_atoms": 0.75, "formation_energy_eV_per_atom": -0.466, "structure_is_from": "the Materials Project"}, {"formula": "SrCu9Sn4", "space_group": "I4/mcm", "share_of_atoms": 0.175, "formation_energy_eV_per_atom": -0.147, "structure_is_from": "the Materials Project"}, {"formula": "Sn", "share_of_atoms": 0.075}], "energy_above_that_mixture_meV_per_atom": 29}, "notes_on_the_results": {"notes": ["The relaxed crystal is itself among the listed phases, one from Alexandria.", "No lower state came from starting with parallel spins."]}, "run_times": {"relaxation_and_ground_state": ["The learned potential PET-MAD, first guess at the structure, which DFT may not use (20 atoms): 14 s on 4 vCPUs (AMD EPYC).", "r²SCAN single point, 2 runs (20 atoms): 35 s (80 k-points, light settings) and 41 s (24 k-points, spin-polarised) on 4 vCPUs (Intel Xeon).", "r²SCAN single point, 3 runs (20 atoms): from 12 s to 14 s (both of those: 80 k-points, spin-polarised, light settings) on 16 vCPUs (AMD EPYC), summing to 40 s.", "r²SCAN relaxation (20 atoms, 96 k-points, 5 steps): 16 s on 16 vCPUs (AMD EPYC).", "r²SCAN single point with band energies (20 atoms, 96 k-points, bands at 108 k-points): 27 s on 16 vCPUs (AMD EPYC).", "r²SCAN single point with density of states (20 atoms, 45 k-points, 360-point k-mesh for the density of states): 16 s on 16 vCPUs (AMD EPYC).", "r²SCAN+SOC single point with density of states (20 atoms, 45 k-points, 360-point k-mesh for the density of states): 95 s on 16 vCPUs (AMD EPYC).", "Together these used 58 vCPU-minutes."]}}